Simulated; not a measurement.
{"formula": "LiTlPu2Te4", "space_group": "Cm", "property": "relaxed structure and formation energy", "method": {"name": "r²SCAN+rVV10", "program": "dft", "known_error": "On compounds of Pa to Cm in our tests, with or without rVV10, it missed over 50 measured formation enthalpies by 0.07 to 0.08 eV per atom and 147 volumes by 2.2% on average. Its competing phases and elements may have used any of our builds. Put on one zero, their energies agreed within 0.13 meV per atom in nine of ten, but about one magnetic run in fifty ended in another state."}, "notes": ["A learned potential took the relaxation's first steps, and DFT finished it. No distortion of lower symmetry was looked for, except any that an order of spins or orbitals brings, so the crystal may be unstable against one.", "The values with spin–orbit coupling rest on a further run, with no atom moved and the spins started along c. All the others leave it out. With Pa to Cm we haven't tested the coupling's effect on the formation energy against measurement, and it can differ much between functionals and between programs.", "The hull is built from a list of measured and predicted phases of these elements, in the same method. Most of those were relaxed by a learned potential and then loosely by DFT, which in a few left the potential's cell as it was.", "In our tests the cohesive energies of Th to Cm missed by up to 1 eV per atom.", "Without spin–orbit coupling, which lowers free atoms of Tl, Pb, Bi and Po, the cohesive energy is too high.", "The density takes Pu's mass number as 244.", "A label such as Li1 counts that element's sites, in the structure's order.", "The formation energy is relative to bcc Li, hcp Tl, distorted δ-Pu (not its usual form, antiferromagnetic in r²SCAN+rVV10, unlike the real metal) and trigonal Te.", "Our list of phases has no other structure of this formula, so none was compared.", "A partly filled 5f shell has several states in r²SCAN, and a calculation can end in one that is up to 0.1 eV per atom above the lowest, with another gap and another ranking of the magnetic orders. An order of the 5f electrons can distort a crystal far more here than it really does: in our tests it strained a cubic one by 3.5%.", "The moments on plutonium are the spins alone, without the orbital moment, which opposes the spin and is usually as large or larger. The real moments on plutonium, and their order, may be quite different, or they may vanish. With five 5f electrons plutonium's real moment is about 1 μB at most, and with six it is zero, so a larger spin here doesn't mean a larger real moment.", "Plutonium has no stable isotope, so this crystal is radioactive.", "With moments on an open 5f shell, the gap in r²SCAN+rVV10 was typically one to two thirds of HSE06's in our tests, both without spin–orbit coupling, which may narrow them.", "With spin–orbit coupling a gap in r²SCAN+rVV10 is usually too narrow, so it needn't be nearer the real one than the gap without.", "r²SCAN+rVV10 can choose the wrong magnetic order, or give one to a crystal that really has none."], "caution": "Some of these results are doubtful; see the notes after them.", "structure": {"cell": {"a": 14.908, "b": 4.546, "c": 15.618, "beta": 90.02}, "sites": [["Li", "2a", 0, 0, 0], ["Li", "2a", 0.3139, 0, 0.5002], ["Tl", "2a", 0.0426, 0, 0.4791], ["Tl", "2a", 0.2665, 0, 0.9778], ["Pu", "2a", 0.5127, 0, 0.1832], ["Pu", "2a", 0.5301, 0, 0.8099], ["Pu", "2a", 0.7796, 0, 0.3092], ["Pu", "2a", 0.7968, 0, 0.6845], ["Te", "2a", 0.141, 0, 0.258], ["Te", "2a", 0.1677, 0, 0.757], ["Te", "2a", 0.4141, 0, 0.3578], ["Te", "2a", 0.4317, 0, 0.6331], ["Te", "2a", 0.599, 0, 0.0007], ["Te", "2a", 0.7133, 0, 0.5009], ["Te", "2a", 0.8791, 0, 0.1317], ["Te", "2a", 0.8968, 0, 0.8586]], "relaxed_in": "r²SCAN+rVV10", "before_relaxation": {"source": "a calculated one from the Alexandria database", "space_group": "Cmcm", "cell": {"a": 4.514, "b": 14.845, "c": 15.751}, "sites": [["Li", "4c", 0, 0.1624, 0.25], ["Tl", "4c", 0, 0.8867, 0.25], ["Pu", "8f", 0, 0.3672, 0.563], ["Te", "4a", 0, 0, 0], ["Te", "4c", 0, 0.5618, 0.25], ["Te", "8f", 0, 0.2685, 0.1101]]}}, "values": {"formation_energy_eV_per_atom": -1.154, "energy_above_hull_meV_per_atom": 31, "cohesive_energy_eV_per_atom": 3.83, "band_gap_eV": 0.65, "gap_is_direct": false, "least_direct_gap_eV": 0.67, "density_g_per_cm3": 7.59, "volume_Å3_per_atom": 33.08, "magnetic_order": "ferrimagnetic", "kind_of_order_is_decided_in_this_method": true, "net_moment_μB_per_formula_unit": 5.0, "formation_energy_with_spin_orbit_eV_per_atom": -1.108, "band_gap_with_spin_orbit_eV": 0.44, "dimensions_of_bonding": 3, "is_polar": true, "nearest_neighbours_Å": {"Li–Te": 2.68, "Pu–Te": 3.1, "Tl–Te": 3.4}, "neighbours": {"Li1 and Li2": "4 Te at 2.68 to 2.74 Å [LiTe₄ tetrahedron, angles 104 to 114°]", "Tl1 and Tl2": "7 Te at 3.40 to 3.75 Å", "Pu1, Pu2, Pu3 and Pu4": "6 Te at 3.10 to 3.19 Å [PuTe₆ octahedron, angles 85 to 95°]", "Te1 and Te2": "4 Pu at 3.17 to 3.19 Å and 1 Tl at 3.75 Å", "Te3, Te4, Te7 and Te8": "1 Li at 2.68 to 2.74 Å, 3 Pu at 3.10 to 3.14 Å and 2 Tl at 3.52 to 3.71 Å", "Te5 and Te6": "2 Li at 2.71 to 2.72 Å (113 to 114° apart), 2 Pu at 3.12 to 3.15 Å and 2 Tl at 3.40 to 3.43 Å"}, "shortest_distances_of_other_pairs_Å": {"Li–Pu": 3.66, "Li–Tl": 3.99}, "lowest_mixture_of_other_formulas": [{"formula": "TlPuTe2", "space_group": "R-3m", "share_of_atoms": 0.5, "formation_energy_eV_per_atom": -1.043, "structure_is_from": "Alexandria"}, {"formula": "Pu2Te3", "space_group": "Pnma", "share_of_atoms": 0.312, "formation_energy_eV_per_atom": -1.416, "structure_is_by_analogy": true}, {"formula": "Li2Te", "space_group": "Fm-3m", "share_of_atoms": 0.188, "formation_energy_eV_per_atom": -1.178, "structure_is_from": "the Materials Project"}], "energy_above_that_mixture_meV_per_atom": 31}, "notes_on_the_results": {"notes": ["The crystal's structure is within 0.1 Å of space group Cmc2_1.", "The crystal's relaxation began in space group Cmcm with 16 atoms in the primitive cell, and didn't keep that symmetry.", "Through its 4 Te, each Li shares edges with 3 Tl and 4 Pu, and corners with 2 Li (Li–Te–Li 113 to 114°), 2 Tl and 2 Pu. Through its 7 Te, each Tl shares faces with 2 Tl, edges with 3 Li and 6 Pu, and corners with 2 Li and 8 Pu. Through its 6 Te, each Pu shares edges with 2 Li, 3 Tl and 5 Pu, and corners with 1 Li, 4 Tl and 3 Pu (Pu–Te–Pu 137 to 174°).", "Against the structure on which the magnetic orders were first compared, the lowest one's relaxation shifts atoms by up to 0.29 Å.", "The band gap is indirect, from the zone-boundary point k = (0, 0, 0.5) to the zone-boundary point k = (1, 0, −0.5). Both edges of the gap belong to the majority spin. The least direct gap within one spin lies at Γ. Here k is in the reciprocal axes of the conventional cell.", "Spin–orbit coupling changes the gap by at most a third, and on average narrows the direct gaps by under a third of the least one, so the bands are taken not to be inverted by it. Its band edges weren't searched for again with spin–orbit coupling, so its gap with that may be too wide."]}, "run_times": {"relaxation_and_ground_state": ["The learned potential PET-OMat, first guess at the structure, which DFT may not use (16 atoms): 10 s on 4 vCPUs (AMD EPYC).", "r²SCAN+rVV10 single point (16 atoms, 24 k-points, spin-polarised): 3.2 min on 4 vCPUs (Intel Xeon).", "r²SCAN+rVV10 single point, 17 runs (spin-polarised, light settings): from 68 s to 4.6 min (both of those: 16 atoms, 80 k-points) on 16 vCPUs, summing to 44 min.", "r²SCAN+rVV10 relaxation, 5 runs (16 atoms, spin-polarised): from 6.2 min (192 k-points, 2 steps) to 62 min (80 k-points, 21 steps) on 16 vCPUs (Intel Xeon), summing to 1.7 h.", "r²SCAN+rVV10 single point with band energies, 4 runs (16 atoms, spin-polarised): from 3.9 min (80 k-points, bands at 80 k-points) to 29 min (80 k-points, bands at 92 k-points) on 16 vCPUs, summing to 46 min.", "r²SCAN+rVV10+SOC single point with band energies (16 atoms, 24 k-points, bands at 14 k-points): 14 min on 16 vCPUs (AMD EPYC).", "r²SCAN+rVV10+SOC single point with band energies, unfinished (16 atoms, 24 k-points, with a search for the band edges over many further k-points): 5.0 h on 16 vCPUs (Intel Xeon).", "Together these used 136 vCPU-hours."]}}